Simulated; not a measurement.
{"formula": "PrB2O4Cl", "space_group": "P-1", "property": "effective masses", "method": {"name": "r²SCAN without spin–orbit coupling or phonons, as the bare bands' conductivity masses, averaged over each edge's carriers at 300 K", "program": "Our DFT code and BoltzTraP2 26.3.1", "known_error": "We have no test with 4f electrons in the core, and in our tests against HSE06 with spin–orbit coupling, r²SCAN's mean masses were 8% off for the electrons of 12 semiconductors and 13% off for the holes of nine, which were mostly too light."}, "notes": ["A carrier's mass is the harmonic mean over directions.", "The distance to the next band is the least at one k-point, among the states within 0.1 eV of the edge.", "Real 4f levels, which are left out, can lie within the gap, and then take the place of a band edge.", "Values are capped at 50 mₑ. A heavier mass is only rough, and the interpolation's noise can make it far too light.", "Coordinates of k are in the reciprocal axes of the conventional cell.", "The remaining notes are on the crystal's structure and ground state.", "Pr is calculated as trivalent, with its 4f electrons held in the core, so their moment and levels are left out. Its PAW file is pslibrary's, regenerated with an added f projector that was set by agreement with VASP.", "Pr's filled 4f level can really lie above the anions' bands, and narrow the gap greatly.", "The gap in r²SCAN is usually too narrow, unless a real 4f level lies inside it."], "structure": {"cell": {"a": 4.218, "b": 6.573, "c": 8.125, "alpha": 82.1, "beta": 89.05, "gamma": 72.12}, "sites": [["Pr", "2i", 0.2118, 0.0321, 0.2215], ["B", "2i", 0.1692, 0.3489, 0.8533], ["B", "2i", 0.4339, 0.4376, 0.1934], ["O", "2i", 0.0956, 0.464, 0.176], ["O", "2i", 0.163, 0.1525, 0.9206], ["O", "2i", 0.3681, 0.7639, 0.7915], ["O", "2i", 0.4823, 0.3726, 0.8175], ["Cl", "2i", 0.1463, 0.2019, 0.5424]], "relaxed_in": "r²SCAN", "starting_structure": "a measured one from the Crystallography Open Database"}, "values": {"electron_mass_mₑ": 2.2, "electron_masses_by_direction_mₑ": {"at 8° from the normal to the bc plane": 0.97, "at 4° from [011]": 3.5, "at 17° from [01−1]": 14}, "electron_density_of_states_mass_mₑ": 4.4, "effective_density_of_conduction_states_at_300_K_per_cm3": 2.3e+20, "conduction_bottom_at": "near k = (0, 0.13, 0.35)", "distance_to_the_next_conduction_band_eV": 0.11, "hole_mass_mₑ": 2.5, "hole_masses_by_direction_mₑ": {"at 8° from the normal to the ac plane": 0.94, "at 2° from a": 8.7, "at 2° from the normal to the ab plane": "over 50"}, "hole_density_of_states_mass_mₑ": 6.1, "effective_density_of_valence_states_at_300_K_per_cm3": 3.8e+20, "valence_top_at": "zone-boundary point k = (0, 0, 0.5)", "distance_to_the_next_valence_band_eV": 0.38}, "ground_state": {"method": "r²SCAN", "program": "our DFT code", "energy_above_hull_meV_per_atom": 0, "magnetic_order_without_4f_moments": "none"}, "notes_on_the_results": {"notes": ["The conduction band comes within 0.02 eV of its bottom at the zone-boundary point k = (0, 0, 0.5) too.", "Holes, whose edge lies at the zone-boundary point k = (0, 0, 0.5): 0.94 mₑ at 8° from the normal to the ac plane, 8.71 at 2° from a and 110 at 2° from the normal to the ab plane, with a harmonic mean of 2.53. Their density-of-states mass, with all bands and valleys, is 6.09 mₑ. At the edge's own wavevector, the next band lies 0.50 eV lower. Among the states within 0.1 eV of the edge, that vertical distance falls to about 0.38 eV."]}, "run_times": {"this_property": ["Our DFT code, r²SCAN single point with band energies, 5 runs (16 atoms, 48 k-points): from 8 s (bands at 141 k-points) to 12 s (bands at 320 k-points) on 16 vCPUs (AMD EPYC), summing to 52 s.", "Our DFT code, r²SCAN single point with band energies (16 atoms, 48 k-points, bands at 2 k-points): 10 s on 4 vCPUs (AMD EPYC).", "BoltzTraP2, band interpolation and Boltzmann transport (16 atoms, 5 bands, 668 irreducible k-points): 8 s on 4 vCPUs (AMD EPYC).", "Together these used 15 vCPU-minutes."]}}